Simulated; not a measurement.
{"formula": "CuZnF4", "space_group": "Cmmm", "property": "phonon spectrum", "method": {"name": "harmonic phonons by finite displacements in r²SCAN", "program": "Our DFT code for the forces and phonopy 4.13 for the interpolation, with our own scripts for the force constants and sums", "known_error": "In our tests of r²SCAN, 11 of 136 crystals with a measured structure had an imaginary mode, and in 7 crystals whose lowest mode was at 20i to 73i cm⁻¹, VASP's lay within 9 cm⁻¹ of it."}, "notes": ["The force constants are from frozen waves at 10 distinct wavevectors, on a superlattice that is at least 9 Å across.", "Its magnetic state has less symmetry than its space group, as has any distortion that comes with it, which can split modes, and where it makes two kinds of one named point, the softer is listed.", "The LO–TO splitting is from Born charges and ε∞ found by perturbation theory in our DFT code with PBEsol+U, on the crystal as relaxed in PBEsol+U, with a U of 7 eV on Cu, so the longitudinal modes and the highest frequency are less sure than the rest.", "The optical frequencies at Γ are without the shift of the longitudinal modes.", "The zone's boundary is listed only where a wave doubles the cell.", "The dispersion's lines are in the reciprocal axes of the conventional cell, and run from Γ up to the wave that doubles the primitive cell. A point with * is interpolated, which is least sure for the lowest branches, and can make a real mode imaginary. At ζ = 0 the longitudinal modes have their shift for that direction. On a superlattice under 10 Å across, a low mode with * can be off by half or more, as one was in our test of HfVGe. The moments make some equivalent directions unlike. Each line is only one of those, and its indices don't say which.", "A negative frequency is an imaginary one.", "Wavevectors q are in the reciprocal axes of the conventional cell.", "The remaining notes are on the crystal's structure and ground state.", "r²SCAN can choose the wrong magnetic order, or give one to a crystal that really has none."], "caution": "Some of these results are doubtful; see the notes after them.", "values": {"has_imaginary_modes": true, "most_imaginary_frequency_cm-1": -154, "most_imaginary_at": "q = (1/2, 1/2, 0)", "highest_frequency_cm-1": 573, "optical_frequencies_at_gamma_cm-1": [-142, 65, 138, 162, 198, 239, 250, 257, 259, 289, 344, 376, 414, 457, 539], "highest_longitudinal_frequency_at_gamma_cm-1": 564, "frequencies_at_zone_boundary_cm-1": {"q = (1/2, 1/2, 0)": [-154, 101, 106, 113, 114, 163, 166, 182, 212, 261, 269, 275, 308, 310, 360, 411, 530, 565], "q = (1, 0, 0)": [-139, 73, 89, 93, 128, 158, 165, 171, 172, 252, 298, 300, 301, 325, 409, 456, 478, 519], "q = (1, 0, 1/2)": [63, 64, 157, 158, 165, 166, 182, 203, 232, 238, 301, 305, 332, 337, 357, 451, 477, 506], "q = (1/2, 1/2, 1/2)": [90, 92, 142, 143, 156, 171, 172, 201, 213, 268, 274, 314, 317, 342, 408, 443, 475, 517], "q = (0, 0, 1/2)": [99, 116, 137, 171, 173, 184, 189, 196, 235, 236, 310, 310, 353, 357, 359, 450, 461, 493]}, "dispersion_cm-1": {"(ζ, 0, 0)": {"ζ = 0": [-142, 0, 0, 0, 65, 138, 162, 239, 248, 250, 257, 259, 289, 344, 376, 457, 519, 539], "ζ = 1/4*": [-148, 16, 55, 78, 81, 138, 163, 223, 239, 250, 251, 273, 293, 339, 371, 457, 516, 542], "ζ = 1/2*": [-152, 39, 85, 111, 135, 138, 163, 178, 217, 252, 263, 285, 303, 326, 369, 457, 510, 539], "ζ = 3/4*": [-145, 63, 94, 120, 130, 143, 161, 162, 195, 252, 289, 294, 305, 321, 386, 456, 496, 525], "ζ = 1": [-139, 73, 89, 93, 128, 158, 165, 171, 172, 252, 298, 300, 301, 325, 409, 456, 478, 519]}, "(0, ζ, 0)": {"ζ = 0": [-142, 0, 0, 0, 65, 138, 198, 219, 239, 250, 257, 260, 289, 344, 376, 414, 539, 564], "ζ = 1/4*": [-142, 27, 38, 79, 85, 128, 196, 219, 228, 252, 261, 269, 287, 340, 380, 413, 523, 572], "ζ = 1/2*": [-141, 54, 76, 107, 109, 143, 185, 190, 210, 265, 274, 285, 287, 331, 393, 411, 503, 568], "ζ = 3/4*": [-140, 78, 96, 112, 119, 135, 167, 178, 187, 262, 290, 297, 298, 325, 410, 422, 490, 542], "ζ = 1": [-139, 73, 89, 93, 128, 158, 165, 171, 172, 252, 298, 300, 301, 325, 409, 456, 478, 519]}, "(0, 0, ζ)": {"ζ = 0": [-142, 0, 0, 0, 65, 144, 162, 198, 239, 250, 257, 259, 344, 376, 414, 446, 457, 539], "ζ = 1/8*": [-85, 38, 69, 76, 81, 157, 163, 198, 232, 251, 252, 260, 342, 380, 409, 443, 457, 534], "ζ = 1/4*": [26, 72, 114, 146, 148, 165, 203, 212, 220, 231, 238, 282, 340, 384, 396, 441, 455, 522], "ζ = 3/8*": [84, 94, 149, 151, 161, 199, 202, 202, 216, 235, 279, 302, 342, 375, 376, 450, 452, 505], "ζ = 1/2": [99, 116, 137, 171, 173, 184, 189, 196, 235, 236, 310, 310, 353, 357, 359, 450, 461, 493]}}, "density_of_states": {"bin_width_cm-1": 40, "percent_of_modes": [0, 3, 11, 12, 13, 11, 8, 10, 6, 4, 5, 5, 5, 4, 0], "percent_imaginary": 2.0}, "mean_frequency_cm-1": null, "zero_point_energy_meV_per_atom": null, "vibrational_entropy_J_per_K_mol_atoms": null, "isochoric_heat_capacity_J_per_K_mol_atoms": null}, "structure": {"cell": {"a": 6.562, "b": 6.396, "c": 3.232}, "sites": [["Cu", "2a", 0, 0, 0], ["Zn", "2c", 0.5, 0, 0.5], ["F", "4h", 0.2019, 0, 0.5], ["F", "4i", 0, 0.2958, 0]], "relaxed_in": "r²SCAN", "starting_structure": "a calculated one from the Open Quantum Materials Database"}, "ground_state": {"method": "r²SCAN", "program": "our DFT code", "energy_above_hull_meV_per_atom": 24, "magnetic_order": "antiferromagnetic"}, "notes_on_the_results": {"notes": ["There are imaginary modes at 4 of the 10 wavevectors that were calculated. The lowest calculated mode is 154i cm⁻¹ at q = (1/2, 1/2, 0). It has 97% of its kinetic energy on F, and moves the atoms mostly along c. F moves furthest. So the crystal would distort at 0 K, unless zero-point motion prevents it. Heat can make such a structure stable, which harmonic phonons can't show.", "The sums over the modes don't count as values, since they need every mode to be real. With every imaginary mode, which is 2.0% of all, taken as a real one of the same size, the sums over the zone give a mean frequency of 257 cm⁻¹, a zero-point energy of 47.8 meV per atom, and at 298 K an entropy of 25.3 and a heat capacity of 21.5 J/(K·mol of atoms).", "The forces are those of its calculated antiferromagnetic order at 0 K.", "The remaining notes are on the crystal's structure and ground state.", "Without a U, the gap in r²SCAN of a compound with moments on an open d shell can be several times too narrow."]}, "run_times": {"this_property": ["Our DFT code, r²SCAN single point, 80 runs (spin-polarised): from 12 s (12 atoms, 400 k-points) to 2.9 min (48 atoms, 100 k-points) on 16 vCPUs, summing to 59 min.", "Our DFT code, PBEsol+U single point, 5 runs (12 atoms, spin-polarised): from 12 s (72 k-points) to 61 s (256 k-points) on 4 vCPUs (Intel Xeon), summing to 2.0 min.", "Our DFT code, PBEsol+U search for the lowest filling of the orbitals, 2 runs (12 atoms, 30 k-points, spin-polarised, light settings): 13 to 38 s each on 4 vCPUs (Intel Xeon).", "Our DFT code, PBEsol+U relaxation (12 atoms, 72 k-points, spin-polarised, 5 steps): 6 s on 16 vCPUs (AMD EPYC).", "Our DFT code, PBEsol+U single point with band energies, 3 runs (12 atoms, 256 k-points, spin-polarised): from 9 s (bands at 63 k-points) to 24 s (bands at 146 k-points) on 16 vCPUs, summing to 45 s.", "Our DFT code, PBEsol+U DFPT permittivity and Born charges with their ground state (12 atoms, 120 k-points, further k-points of its own for the field's response, spin-polarised): 45 s on 16 vCPUs (Intel Xeon).", "phonopy, phonon spectrum and thermal properties from given force constants (6 atoms): 3 s on 4 vCPUs (AMD EPYC).", "phonopy, phonon density of states from given force constants (6 atoms): 2 s on 4 vCPUs (AMD EPYC).", "phonopy, phonon dispersion from given force constants (6 atoms): 2 s on 4 vCPUs (AMD EPYC).", "Together these used 16 vCPU-hours."]}}